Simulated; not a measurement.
{"formula": "Li2SnGeBr6", "space_group": "R3", "property": "Bader charges", "method": {"name": "r²SCAN+rVV10, with Bader's analysis of the density", "program": "our DFT code", "known_error": "In our tests on over 100 crystals, our DFT code's and VASP's mean charges of an element differed by 0.01 e in the median, and by about 0.3 e at most, in perchlorates, where our DFT code's match a calculation with all the electrons."}, "notes": ["Sites are numbered by element in the order of the structure's list, and are given only where an element's atoms differ by 0.05 e or more.", "A Bader charge is not an oxidation state: in a salt it's usually smaller, and in an alloy it also counts how the atoms share the space.", "Our own script averages the atoms' charges, and gives any maximum of the density on a bond between two like atoms of a non-metal or metalloid to those atoms.", "The values leave out spin–orbit coupling.", "The remaining notes are on the crystal's structure and ground state.", "The gap of a halide in r²SCAN+rVV10 is typically 25 to 35% too narrow, by our tests."], "values": {"mean_charges_e": {"Li": 0.91, "Sn": 1.19, "Ge": 1.02, "Br": -0.67}, "charges_of_unlike_sites_e": {"Br1": -0.7, "Br2": -0.64}, "mean_basin_volumes_Å3": {"Li": 3.9, "Sn": 25.9, "Ge": 20.4, "Br": 37.7}}, "structure": {"cell": {"a": 7.148, "c": 19.226}, "sites": [["Li", "3a", 0, 0, 0], ["Li", "3a", 0, 0, 0.4879], ["Sn", "3a", 0, 0, 0.1811], ["Ge", "3a", 0, 0, 0.669], ["Br", "9b", 0.0108, 0.3885, 0.7563], ["Br", "9b", 0.0116, 0.599, 0.2569]], "relaxed_in": "r²SCAN+rVV10", "starting_structure": "a calculated one from the Alexandria database"}, "ground_state": {"method": "r²SCAN+rVV10", "program": "our DFT code", "energy_above_hull_meV_per_atom": 24, "magnetic_order": "none"}, "run_times": {"this_property": ["Our DFT code, r²SCAN+rVV10 single point with Bader charges (10 atoms, 162 k-points): 46 s on 4 vCPUs (Intel Xeon)."]}}